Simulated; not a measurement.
{"formula": "Rb4Ag2BiAs", "space_group": "Amm2", "property": "orbital make-up of the electronic states", "method": {"name": "r²SCAN+rVV10, with Löwdin's projections of the states", "program": "our DFT code", "known_error": "In our tests on 61 crystals, our DFT code and VASP agreed within 0.05 eV on a centre and 1 point on a share nine times in ten, but another choice of orbitals often changes a share by 10 to 60% of itself, and typically moves a centre by 0.1 eV, or by 0.3 for an early metal's d and 0.7 for a metal's p."}, "notes": ["Our DFT code projects the states on free atoms' orbitals, made orthogonal by Löwdin's method, and our own script averages over energy, so counts and shares are approximate.", "A shell's centre is the mean energy of the middle 80% of its filled states, over all its element's atoms, and its marks are the means around their 10% and 90% points. Its count includes its share of the bonds, so a formally empty shell has one too.", "Energies are from the valence-band top, and states are counted down to −12 eV, or −17 for Rb 4p, Bi 6s, Bi 6p, As 4s and As 4p. A shell may have gaps between its marks, so its centre is a mean and needn't be a level. Weight in a distant band can pull a mark far out, and the centre too.", "The shares of the highest filled and the lowest empty state are means over any states that are degenerate with them. Those within 0.3 eV can differ, since a flatter band nearby can outweigh that state.", "These states are calculated without spin–orbit coupling, which would split Bi 6p and Rb 4p.", "The remaining notes are on the crystal's structure and ground state.", "The gap in r²SCAN+rVV10 is typically 20 to 30% too narrow, by our tests.", "With spin–orbit coupling a gap in r²SCAN+rVV10 is usually too narrow, so it needn't be nearer the real one than the gap without."], "caution": "Some of these results are doubtful; see the notes after them.", "structure": {"cell": {"a": 6.39, "b": 10.737, "c": 8.242}, "sites": [["Rb", "4d", 0, 0.1637, 0], ["Rb", "4e", 0.5, 0.1773, 0.2958], ["Ag", "4c", 0.2684, 0, 0.6716], ["Bi", "2a", 0, 0, 0.4085], ["As", "2b", 0.5, 0, 0.9218]], "relaxed_in": "r²SCAN+rVV10", "starting_structure": "a calculated one from the Open Quantum Materials Database"}, "values": {"filled_shells": {"Rb 4p": {"electrons_per_atom": 6.0, "centre_eV": -11.99, "lower_mark_eV": -12.3, "upper_mark_eV": -11.7}, "Ag 4d": {"electrons_per_atom": 9.9, "centre_eV": -3.87, "lower_mark_eV": -4.3, "upper_mark_eV": -3.3}, "Bi 6s": {"electrons_per_atom": 1.8, "centre_eV": -9.65, "lower_mark_eV": -10.0, "upper_mark_eV": -8.0}, "Bi 6p": {"electrons_per_atom": 4.5, "centre_eV": -0.82, "lower_mark_eV": -2.9, "upper_mark_eV": -0.1}, "As 4s": {"electrons_per_atom": 1.8, "centre_eV": -9.44, "lower_mark_eV": -9.9, "upper_mark_eV": -6.6}, "As 4p": {"electrons_per_atom": 4.5, "centre_eV": -0.9, "lower_mark_eV": -3.5, "upper_mark_eV": -0.1}}, "shares_within_0.3_eV_of_the_valence_band_top_percent": {"As 4p": 42, "Bi 6p": 41, "Ag 4d": 6, "the rest": 12}, "shares_within_0.3_eV_of_the_conduction_band_bottom_percent": {"As 4p": 8, "Bi 6s": 7, "As 4s": 7, "Bi 6p": 5, "Ag 4d": 5, "the rest": 68}, "shares_of_the_highest_filled_state_percent": {"Bi 6p": 42, "As 4p": 38, "Ag 4d": 7, "the rest": 13}, "shares_of_the_lowest_empty_state_percent": {"Bi 6s": 11, "As 4s": 10, "Ag 4d": 8, "As 4p": 6, "Bi 6p": 5, "the rest": 60}}, "ground_state": {"method": "r²SCAN+rVV10", "program": "our DFT code", "energy_above_hull_meV_per_atom": 7, "magnetic_order": "none"}, "notes_on_the_results": {"notes": ["The highest energy at which Rb 4p holds most of the states is −11.67 eV, and the next band begins 1.70 eV above that.", "The rest of the states lies in shells that aren't named, such as most elements' outer s, or in no orbital, as between the atoms. At the conduction-band bottom it is so large that the named shells are a poor description. Most metals' empty p shells aren't projected on, so their neighbours' counts and shares take in part of that weight."]}, "run_times": {"this_property": ["Our DFT code, r²SCAN+rVV10 single point with density of states (8 atoms, 4×4×4 k-mesh, 9×9×9 k-mesh for the density of states): 49 s on 16 vCPUs (Intel Xeon)."]}}